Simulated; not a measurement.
{"formula": "C11H9F2N3O2", "space_group": "P2_1", "property": "orbital make-up of the electronic states", "method": {"name": "r²SCAN+rVV10, with Löwdin's projections of the states", "program": "our DFT code", "known_error": "In our tests on 61 crystals, our DFT code and VASP agreed within 0.05 eV on a centre and 1 point on a share nine times in ten, but another choice of orbitals often changes a share by 10 to 60% of itself, and typically moves a centre by 0.1 eV, or by 0.3 for an early metal's d and 0.7 for a metal's p."}, "notes": ["Our DFT code projects the states on free atoms' orbitals, made orthogonal by Löwdin's method, and our own script averages over energy, so counts and shares are approximate.", "A shell's centre is the mean energy of the middle 80% of its filled states, over all its element's atoms, and its marks are the means around their 10% and 90% points. Its count includes its share of the bonds, so a formally empty shell has one too.", "What a shell has below the lowest energy that is counted, as in the 2s bands of N, O and F, is left out, so its count can be short.", "Energies are from the valence-band top, and states are counted down to −12 eV. A shell may have gaps between its marks, so its centre is a mean and needn't be a level. Weight in a distant band can pull a mark far out, and the centre too.", "The shares of the highest filled and the lowest empty state are means over any states that are degenerate with them. Those within 0.3 eV can differ, since a flatter band nearby can outweigh that state.", "The rest of the states lies in shells that aren't named, such as most elements' outer s, or in no orbital, as between the atoms.", "The remaining notes are on the crystal's structure and ground state.", "In a crystal of molecules, the gap in r²SCAN+rVV10 was typically 35 to 45% narrower than by G₀W₀ in our tests."], "values": {"filled_shells": {"C 2p": {"electrons_per_atom": 2.6, "centre_eV": -4.82, "lower_mark_eV": -9.2, "upper_mark_eV": -0.6}, "H 1s": {"electrons_per_atom": 0.7, "centre_eV": -5.29, "lower_mark_eV": -9.2, "upper_mark_eV": -2.6}, "O 2p": {"electrons_per_atom": 4.4, "centre_eV": -3.54, "lower_mark_eV": -7.2, "upper_mark_eV": -0.9}, "N 2p": {"electrons_per_atom": 3.1, "centre_eV": -4.12, "lower_mark_eV": -9.8, "upper_mark_eV": -0.9}, "F 2p": {"electrons_per_atom": 5.3, "centre_eV": -5.47, "lower_mark_eV": -8.9, "upper_mark_eV": -2.7}}, "shares_within_0.3_eV_of_the_valence_band_top_percent": {"C 2p": 84, "F 2p": 13, "O 2p": 1, "N 2p": 1, "the rest": 1}, "shares_within_0.3_eV_of_the_conduction_band_bottom_percent": {"C 2p": 51, "O 2p": 23, "N 2p": 20, "H 1s": 1, "the rest": 4}, "shares_of_the_highest_filled_state_percent": {"C 2p": 86, "F 2p": 12, "O 2p": 1, "the rest": 1}, "shares_of_the_lowest_empty_state_percent": {"C 2p": 55, "O 2p": 24, "N 2p": 16, "H 1s": 2, "the rest": 4}}, "structure": {"cell": {"a": 8.331, "b": 5.188, "c": 11.984, "beta": 91.9}, "sites": [["C", "2a", 0.0249, -0.0023, 0.1136], ["C", "2a", 0.0357, 0.6965, 0.8222], ["C", "2a", 0.064, 0.3868, 0.2231], ["C", "2a", 0.1718, 0.8675, 0.4507], ["C", "2a", 0.188, 0.9956, 0.0963], ["C", "2a", 0.2259, 0.3739, 0.2025], ["C", "2a", 0.2938, 0.1811, 0.1389], ["C", "2a", 0.3008, 0.1922, 0.5566], ["C", "2a", 0.342, 0.2867, 0.6688], ["C", "2a", 0.4343, 0.5, 0.6961], ["C", "2a", 0.4692, 0.1732, 0.1168], ["H", "2a", 0.0159, 0.5424, 0.2717], ["H", "2a", 0.0518, 0.3496, 0.9228], ["H", "2a", 0.0867, 0.7141, 0.4667], ["H", "2a", 0.1201, 1.0096, 0.3928], ["H", "2a", 0.1629, 0.7089, 0.8079], ["H", "2a", 0.2808, 0.7865, 0.4175], ["H", "2a", 0.4931, 0.6422, 0.646], ["H", "2a", 0.4896, 0.105, 0.0327], ["H", "2a", 0.477, 0.8633, 0.873], ["O", "2a", 0.2074, 0.9829, 0.5582], ["O", "2a", 0.3474, 0.2935, 0.4721], ["N", "2a", 0.3009, 0.1667, 0.7647], ["N", "2a", 0.3629, 0.2933, 0.849], ["N", "2a", 0.4442, 0.4962, 0.8078], ["F", "2a", 0.2507, 0.8055, 0.0346], ["F", "2a", 0.3245, 0.5583, 0.2448]], "relaxed_in": "r²SCAN+rVV10", "starting_structure": "a measured one from the Crystallography Open Database"}, "ground_state": {"method": "r²SCAN+rVV10", "program": "our DFT code", "energy_above_hull_meV_per_atom": 339, "magnetic_order": "none"}, "notes_on_the_results": {"notes": ["The remaining notes are on the crystal's structure and ground state.", "Its volume ends 7% smaller than in the measured structure from which it began. The calculation leaves out thermal and zero-point expansion."]}, "run_times": {"this_property": ["Our DFT code, r²SCAN+rVV10 single point with density of states (54 atoms, 45 k-points, 385-point k-mesh for the density of states): 2.6 min on 16 vCPUs (AMD EPYC)."]}}